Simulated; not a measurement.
{"formula": "Pu2H2TeSe", "space_group": "P-3m1", "property": "electric field gradients and quadrupole couplings", "method": {"name": "r²SCAN", "program": "dft", "known_error": "In our tests on 74 crystals, none a known magnet or with a U, 83 quadrupole couplings lay typically 10% from the measured ones, but small ones can be far off, and in four salts with nearly degenerate d orbitals Fe's Mössbauer splittings were mostly 1.6 to 3 times too large."}, "notes": ["The gradients are for atoms at rest. Vzz is the tensor's principal value of largest size. A coupling is the size of eQVzz/h, for the isotope's tabulated quadrupole moment Q (Stone, IAEA, INDC(NDS)-0833, 2021).", "Spin–orbit coupling is left out, which can move the gradients at and beside Pu and Te. In our tests it moved some heavy elements' by next to nothing, and Bi's in Bi₂Se₃ by over half.", "The gradients are those of the magnetic state, whose order, uneven filling of the orbitals or slight distortion can give a site a gradient or an asymmetry that the structure's symmetry forbids. Where it makes a site's atoms differ, the largest is given. An NQR line leaves out the hyperfine field of that order, which would split it.", "Our tests had no ²H.", "The remaining notes are on the crystal's structure and ground state.", "A partly filled 5f shell has several states in r²SCAN, and a calculation can end in one that is up to 0.1 eV per atom above the lowest, with another gap and another ranking of the magnetic orders. In our tests, r²SCAN's volumes for metals with moments on plutonium ran from 6% too small to 10% too large.", "The ground state's moments on plutonium are the spins alone, without the orbital moments that spin–orbit coupling brings. The real moments on plutonium, and their order, may be quite different, and in many such metals they vanish.", "DFT can miss strong correlation in the 5f bands of plutonium, so the real states at the Fermi level may be quite different.", "r²SCAN can give a metal moments that are too large, or that the real one lacks, and can choose the wrong order."], "caution": "Some of these results are doubtful; see the notes after them.", "values": {"sites": {"Pu": {"Vzz_1e21_V_per_m2": null}, "H": {"Vzz_1e21_V_per_m2": -0.42, "asymmetry": 0.11, "Vzz_axis": "along c", "isotope": "2H", "quadrupole_coupling_size_MHz": 0.029, "highest_NQR_line_MHz": 0.023}, "Te": {"Vzz_1e21_V_per_m2": 8.94, "asymmetry": 0.02}, "Se": {"Vzz_1e21_V_per_m2": 4.71, "asymmetry": 0.09}}}, "structure": {"cell": {"a": 4.006, "c": 8.281}, "sites": [["Pu", "2d", "1/3", "2/3", 0.2667], ["H", "2d", "1/3", "2/3", 0.7422], ["Te", "1a", 0, 0, 0], ["Se", "1b", 0, 0, 0.5]], "relaxed_in": "r²SCAN", "starting_structure": "a calculated one from the Alexandria database"}, "ground_state": {"method": "r²SCAN", "program": "dft", "energy_above_hull_meV_per_atom": 12, "magnetic_order": "ferromagnetic", "kind_of_order_is_decided_in_this_method": false}, "notes_on_the_results": {"notes": ["In 10²¹ V/m², Vzz comes out as −14.5 (asymmetry 0.91) at Pu. That isn't given as a value, since the f shell may be partly filled, and this calculation can't be relied on for which of its orbitals are filled.", "At Te and Se, a coarser mesh of k-points may change the gradient by up to a quarter, or by 0.04 × 10²¹ V/m² where it is small.", "Where the asymmetry is near 1, Vzz's sign and axis say little.", "The remaining notes are on the crystal's structure and ground state.", "The magnetic order is undecided, since an order that lay near or below parallel spins in rougher runs has no final run on this structure.", "A distortion to a lower symmetry strains the crystal by up to 0.3% and shifts atoms by up to 0.02 Å, which is averaged out in the structure that is given.", "Spin–orbit coupling takes the ground state's density of states at the Fermi level from 0.35 to 0.44 per eV per atom."]}, "run_times": {"this_property": ["r²SCAN single point with electric field gradients, 2 runs (24 atoms, spin-polarised): 8.1 min (200 k-points) and 10 min (384 k-points) on 16 vCPUs (Intel Xeon)."]}}